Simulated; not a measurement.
{"formula": "In2ThBr6", "space_group": "C2/c", "property": "phonon spectrum", "method": {"name": "harmonic phonons by finite displacements in r²SCAN+rVV10", "program": "Our DFT code for the forces and phonopy 4.13 for the interpolation, with our own scripts for the force constants and sums", "known_error": "In our tests of r²SCAN, 11 of 136 crystals with a measured structure had an imaginary mode, and in 7 crystals whose lowest mode was at 20i to 73i cm⁻¹, VASP's lay within 9 cm⁻¹ of it."}, "notes": ["The force constants are from frozen waves at 6 distinct wavevectors, on a superlattice that is at least 16 Å across.", "The LO–TO splitting is from Born charges and ε∞ found by perturbation theory in our DFT code with r²SCAN.", "The optical frequencies at Γ are without the shift of the longitudinal modes.", "The zone's boundary is listed only where a wave doubles the cell.", "The dispersion's lines are in the reciprocal axes of the conventional cell, and run from Γ up to the wave that doubles the primitive cell. A point with * is interpolated, which is least sure for the lowest branches, and can make a real mode imaginary. At ζ = 0 the longitudinal modes have their shift for that direction.", "A negative frequency is an imaginary one.", "Wavevectors q are in the reciprocal axes of the conventional cell. After ≡ comes the shortest equivalent one.", "The vibrations are calculated without spin–orbit coupling, which can shift them with such heavy atoms.", "The remaining notes are on the crystal's structure and ground state.", "The gap of a halide in r²SCAN+rVV10 is typically 25 to 35% too narrow, by our tests."], "caution": "Some of these results are doubtful; see the notes after them.", "values": {"has_imaginary_modes": true, "most_imaginary_frequency_cm-1": -12, "most_imaginary_at": "q = (1/2, 1/2, 0)", "highest_frequency_cm-1": 192, "optical_frequencies_at_gamma_cm-1": [11, 11, 13, 16, 24, 26, 28, 28, 32, 37, 39, 40, 41, 43, 48, 52, 54, 56, 59, 62, 68, 70, 71, 73, 77, 87, 87, 89, 91, 95, 96, 100, 103, 107, 110, 116, 120, 122, 124, 131, 134, 135, 139, 146, 147, 154, 159, 166, 166, 176, 188], "highest_longitudinal_frequency_at_gamma_cm-1": 192, "frequencies_at_zone_boundary_cm-1": {"q = (1/2, 1/2, 0)": [-12, 14, 14, 15, 20, 24, 26, 29, 29, 34, 35, 38, 38, 39, 42, 44, 45, 50, 54, 56, 56, 64, 64, 65, 68, 69, 70, 79, 81, 86, 87, 95, 98, 98, 99, 102, 103, 114, 115, 124, 124, 124, 127, 134, 135, 143, 150, 152, 158, 160, 169, 173, 184, 189], "q = (1, 0, 0) ≡ (0, 1, 0)": [-9, -7, 14, 15, 18, 20, 22, 25, 28, 33, 33, 35, 37, 39, 39, 41, 44, 48, 51, 55, 57, 58, 63, 68, 70, 72, 74, 83, 84, 87, 87, 92, 92, 97, 98, 102, 105, 113, 118, 121, 124, 125, 132, 135, 137, 148, 148, 152, 156, 165, 166, 175, 176, 188], "q = (1, 0, 1/2) ≡ (0, 1, 1/2)": [11, 11, 20, 20, 23, 23, 27, 27, 31, 31, 35, 35, 37, 37, 43, 43, 44, 44, 50, 50, 60, 60, 66, 66, 75, 75, 80, 80, 86, 86, 87, 87, 95, 95, 99, 99, 112, 112, 119, 119, 122, 122, 128, 128, 139, 139, 152, 152, 158, 158, 171, 171, 188, 188], "q = (0, 0, 1/2)": [12, 12, 16, 16, 22, 22, 27, 27, 28, 28, 33, 33, 40, 40, 44, 44, 45, 45, 53, 53, 56, 56, 67, 67, 74, 74, 80, 80, 85, 85, 93, 93, 96, 96, 104, 104, 112, 112, 121, 121, 122, 122, 128, 128, 136, 136, 149, 149, 155, 155, 171, 171, 190, 190], "q = (1/2, 1/2, 1/2)": [13, 16, 22, 22, 24, 26, 27, 32, 32, 34, 35, 36, 37, 39, 40, 43, 46, 48, 49, 51, 55, 58, 66, 66, 74, 76, 78, 81, 83, 84, 87, 87, 96, 99, 102, 102, 105, 110, 120, 122, 124, 124, 126, 128, 135, 135, 148, 150, 160, 161, 176, 176, 186, 187]}, "dispersion_cm-1": {"(ζ, 0, 0)": {"ζ = 0": [0, 0, 0, 11, 13, 16, 20, 24, 26, 28, 31, 34, 37, 39, 40, 41, 48, 52, 54, 56, 59, 61, 66, 68, 70, 72, 73, 77, 87, 87, 89, 95, 96, 96, 101, 103, 107, 110, 116, 120, 122, 124, 131, 134, 135, 139, 146, 150, 159, 166, 166, 176, 188, 189], "ζ = 1/2*": [-12, 13, 14, 17, 20, 23, 24, 27, 30, 34, 36, 37, 40, 40, 42, 42, 44, 47, 53, 57, 59, 62, 65, 66, 68, 69, 71, 78, 81, 87, 87, 95, 99, 99, 99, 100, 107, 108, 114, 123, 124, 125, 127, 134, 136, 143, 151, 155, 158, 160, 169, 173, 184, 188], "ζ = 2/3*": [-12, 11, 14, 16, 18, 24, 24, 30, 30, 33, 34, 38, 39, 39, 42, 43, 44, 45, 52, 54, 60, 63, 64, 66, 69, 69, 72, 80, 82, 86, 86, 94, 97, 98, 100, 101, 105, 111, 114, 122, 123, 124, 128, 134, 136, 145, 150, 157, 157, 163, 168, 173, 183, 186], "ζ = 1": [-9, -7, 14, 15, 18, 20, 22, 25, 28, 33, 33, 35, 37, 39, 39, 41, 44, 48, 51, 55, 57, 58, 63, 68, 70, 72, 74, 83, 84, 87, 87, 92, 92, 97, 98, 102, 105, 113, 118, 121, 124, 125, 132, 135, 137, 148, 148, 152, 156, 165, 166, 175, 176, 188]}, "(0, ζ, 0)": {"ζ = 0": [0, 0, 0, 11, 11, 13, 16, 24, 26, 28, 28, 32, 37, 40, 41, 43, 48, 52, 54, 55, 59, 62, 65, 68, 70, 71, 75, 87, 87, 88, 89, 91, 95, 96, 100, 103, 107, 110, 117, 120, 122, 124, 133, 134, 139, 146, 146, 147, 154, 166, 166, 176, 177, 189], "ζ = 1/2*": [-4, 8, 13, 15, 16, 17, 22, 27, 28, 30, 31, 34, 35, 41, 42, 43, 44, 46, 50, 54, 60, 62, 64, 67, 69, 71, 74, 85, 85, 87, 89, 93, 93, 97, 99, 100, 106, 112, 117, 120, 123, 126, 129, 134, 141, 147, 148, 149, 155, 166, 166, 174, 178, 189], "ζ = 1": [-9, -7, 14, 15, 18, 20, 22, 25, 28, 33, 33, 35, 37, 39, 39, 41, 44, 48, 51, 55, 57, 58, 63, 68, 70, 72, 74, 83, 84, 87, 87, 92, 92, 97, 98, 102, 105, 113, 118, 121, 124, 125, 132, 135, 137, 148, 148, 152, 156, 165, 166, 175, 176, 188]}, "(0, 0, ζ)": {"ζ = 0": [0, 0, 0, 11, 13, 16, 24, 25, 26, 28, 32, 34, 37, 39, 40, 41, 48, 48, 52, 54, 56, 59, 68, 70, 71, 73, 77, 87, 87, 87, 89, 91, 95, 96, 102, 103, 107, 112, 116, 120, 122, 124, 131, 134, 135, 139, 146, 150, 159, 166, 166, 176, 179, 188], "ζ = 1/4*": [10, 10, 14, 15, 16, 21, 25, 25, 27, 29, 32, 36, 38, 39, 41, 41, 46, 48, 52, 54, 56, 56, 64, 71, 73, 73, 78, 84, 86, 86, 91, 93, 94, 97, 103, 104, 108, 114, 115, 120, 122, 127, 128, 130, 138, 138, 147, 150, 155, 161, 169, 174, 185, 190], "ζ = 1/2": [12, 12, 16, 16, 22, 22, 27, 27, 28, 28, 33, 33, 40, 40, 44, 44, 45, 45, 53, 53, 56, 56, 67, 67, 74, 74, 80, 80, 85, 85, 93, 93, 96, 96, 104, 104, 112, 112, 121, 121, 122, 122, 128, 128, 136, 136, 149, 149, 155, 155, 171, 171, 190, 190]}}, "density_of_states": {"bin_width_cm-1": 10, "percent_of_modes": [1, 6, 8, 10, 9, 6, 5, 5, 7, 7, 5, 3, 8, 4, 3, 3, 4, 3, 3, 0], "percent_imaginary": 0.7}, "mean_frequency_cm-1": null, "zero_point_energy_meV_per_atom": null, "vibrational_entropy_J_per_K_mol_atoms": null, "isochoric_heat_capacity_J_per_K_mol_atoms": null}, "structure": {"cell": {"a": 8.81, "b": 14.362, "c": 9.014, "beta": 92.97}, "sites": [["In", "8f", 0.0038, 0.1522, 0.0067], ["Th", "4e", 0, 0.441, 0.25], ["Br", "8f", 0.037, 0.3832, 0.9437], ["Br", "8f", 0.1931, 0.0077, 0.2753], ["Br", "8f", 0.2023, 0.2745, 0.2858]], "relaxed_in": "r²SCAN+rVV10", "starting_structure": "a calculated one from the Materials Project"}, "ground_state": {"method": "r²SCAN+rVV10", "program": "our DFT code", "energy_above_hull_meV_per_atom": 0, "magnetic_order": "none"}, "notes_on_the_results": {"notes": ["There are imaginary modes at 2 of the 6 wavevectors that were calculated. The lowest calculated mode is 12i cm⁻¹ at q = (1/2, 1/2, 0). It has 64% of its kinetic energy on In and 36% on Br, and moves the atoms mostly along c. In moves furthest. So the crystal would probably distort at 0 K, unless zero-point motion prevents it. Heat can make such a structure stable, which harmonic phonons can't show.", "The sums over the modes don't count as values, since they need every mode to be real. With every imaginary mode, which is 0.7% of all, taken as a real one of the same size, the sums over the zone give a mean frequency of 84 cm⁻¹, a zero-point energy of 15.5 meV per atom, and at 298 K an entropy of 53.7 and a heat capacity of 24.5 J/(K·mol of atoms).", "The remaining notes are on the crystal's structure and ground state.", "Learned potentials relaxed some other structures of this formula and put them higher, and DFT didn't calculate them, so one may still be lower."]}, "run_times": {"this_property": ["Our DFT code, r²SCAN+rVV10 single point, 125 runs: from 14 s (18 atoms, 48 k-points) to 78 s (36 atoms, 24 k-points) on 16 vCPUs, summing to 71 min.", "Our DFT code, r²SCAN DFPT permittivity and Born charges with their ground state (18 atoms, 36 k-points, further k-points of its own for the field's response): 31 s on 16 vCPUs (AMD EPYC).", "phonopy, phonon spectrum and thermal properties from given force constants (18 atoms): 4 s on 4 vCPUs (AMD EPYC).", "phonopy, phonon density of states from given force constants (18 atoms): 2 s on 4 vCPUs (AMD EPYC).", "phonopy, phonon dispersion from given force constants (18 atoms): 2 s on 4 vCPUs (AMD EPYC).", "Together these used 19 vCPU-hours."]}}